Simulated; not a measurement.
{"molecule": "CoCl2", "what": "How cobalt dichloride ionises, takes up an electron and breaks into ions, in the gas", "formula": "Cl2Co", "about": "Each species is calculated as one molecule in vacuum, in its lowest form found. Molecules are chosen to fill series, and some have never been made.", "series": ["The ions of MCl2, in the gas", "The ions of CoClX, in the gas", "The ions of CoX2, in the gas", "The ions of CoH₂₋ₙClₙ, in the gas", "The ions of CoF₂₋ₙClₙ, in the gas", "The ions of CoClₙ, in the gas", "The ions of CoCl₂₋ₙBrₙ, in the gas", "The ions of CoCl₂₋ₙ(NH2)ₙ, in the gas", "The ions of CoCl₂₋ₙ(OH)ₙ, in the gas", "Ions by the loss of Cl from MCl2, in the gas", "Ions by the loss of Cl from CoClX, in the gas", "Ions by the loss of X from CoClX, in the gas", "Ions by the loss of X from CoX2, in the gas", "Ions by the loss of Cl from CoClₙ, in the gas"], "method": {"program": "PySCF 2.15.1, with density fitting. Our own code converges most of its orbitals, by direct minimisation, moves the atoms, and does some of its sums in a faster order.", "structures": "Relaxed in ωB97X-D3(BJ) and def2-TZVP (def2-SVP on C and H past 12 atoms), with core potentials beyond Kr, and with diffuse s and p functions for an anion. Differences of its forces gave the harmonic vibrations. Hirshfeld's charges and spins rest on spherical, spin-restricted Hartree–Fock atoms in their ground configurations, with fractional fillings.", "search": "A neutral's shapes, conformers and spins were searched with the learned potential OrbMol-v2, and then with DFT. Each ion was relaxed in its likely spins, first in def2-SVP, from the neutral's structure, from forms that the potential proposed and, with up to 8 atoms, from stretched and bent ones. It's the lowest form that any start reached, even if its bonds changed. Other isomers weren't searched for, and may lie lower.", "energies": "Differences of single points on those structures, with all electrons and scalar relativity (X2C), in x2c-TZVPPall with diffuse s, p and d functions (on H, x2c-TZVPall with a diffuse s). Each electronic state is the lowest found in ωB97X-D3(BJ), and the other methods start from it. Open shells are unrestricted, and so is a singlet where that was found to lower it. The main method is ωB97M-V, whose VV10 term is added after convergence, and B2GP-PLYP is a double hybrid. Each species has the spin that is lowest in ωB97M-V, unless all three other functionals put another lower. PBE0, and r²SCAN more so, tend to spread a hole or an extra electron too widely, which makes such ions too stable. An anion counts only if it holds its electron, in ωB97M-V and at its own structure, since the energy of one that doesn't depends on the basis.", "CCSD(T)": "On BHandHLYP's determinant of the same state, in x2c-QZVPPall with diffuse s to f functions (on H, x2c-TZVPPall with diffuse s and p). The empty orbitals are cut to the natural ones with fillings over about 10⁻⁴, and MP2 adds the rest. The valence is correlated, with the outer core of groups 1 to 12 and the filled d shell of groups 13 and 14. It isn't extrapolated to a complete basis.", "shared_terms": "Every method's value includes the same spin–orbit shift, from two-component X2C with Boettger's screening, in a split-valence basis, with 30% exact and 70% non-collinear Slater exchange, whose spin part is scaled where a transition metal's spin would otherwise change. In tests that scaling itself lowered a state by up to 0.14 eV (2% of an ionisation energy), and which states had it isn't recorded. The shift can also miss much of a degenerate level's lowering, which matters most in small radicals of heavy metals. Adiabatic values and thresholds are for 0 K, with the same unscaled zero-point energies. Vertical ones have none. An affinity is positive where the anion lies below the neutral.", "neutrals_whose_search_was_refined_in_PBE0-D3(BJ)_in_dft": ["CoCl2", "CoCl"]}, "checks_against_measurements": ["On 24 measured vertical ionisation energies of transition metals' compounds (d⁰ and d¹⁰ halides and oxides, metallocenes and two carbonyls), ωB97M-V is off by a mean of 0.22 eV (2.3%), which passes the limit of 5% that was set beforehand, as do its trends. It had no case like this one, so this counts as unchecked.", "On 23 measured adiabatic ionisation energies of transition metals' compounds (small oxides, carbonyls, Cp compounds and three monofluorides), ωB97M-V is off by a mean of 0.22 eV (2.9%), which passes the limit of 5% that was set beforehand, as do its trends. It had no case like this one, so this counts as unchecked.", "On 36 measured adiabatic electron affinities of transition metals' compounds (mostly oxides and carbonyls, with only two halides), ωB97M-V is off by a mean of 0.20 eV (9.8%), which passes the limit of 12% that was set beforehand, as do its trends. It had no case like this one, so this counts as unchecked.", "On 14 measured vertical detachment energies (two thirds of them of metal halides' closed-shell anions), ωB97M-V is off by a mean of 0.13 eV (2.7%), but that is too few to judge. It gave no value for 1 more. Its mean signed error is -2.0%, and its largest is 0.22 eV. Its differences between related molecules are 17% off, and 5 of the 5 that are clearly not zero have the right sign. The other methods' mean errors are PBE0-D3(BJ) 11.1% on 14, r²SCAN-D4 15.0% on 14, B2GP-PLYP-D3(BJ) 5.4% on 14, CCSD(T) 1.2% on 14.", "On 16 measured thresholds of dissociative ionisation (of halomethanes, three hydrides and three carbonyls), ωB97M-V is off by a mean of 0.25 eV (2.1%), which passes the limit of 3% that was set beforehand, as do its trends. It had no case like this one, so this counts as unchecked.", "Vertical affinities and the other thresholds have no check of their own."], "check_of_the_search": "120 of these molecules, of up to 25 atoms, were drawn at random and calculated again from other starts, with twice the search. Of 63 main-group ones, 59 kept their ionisation energies and adiabatic affinity within 0.05 eV (about 0.5% of an ionisation energy), and in 1 a value changed by over 0.2 eV or only one search found the ion. Of 57 with a transition metal, 54 kept their ionisation energies and adiabatic affinity within 0.05 eV (about 0.5% of an ionisation energy), and in none a value changed by over 0.2 eV or only one search found the ion.", "check_in_a_second_code": "Psi4 1.11 repeated ωB97M-V's single points for 56 small molecules drawn at random, from its own first guess and with no search for the electronic state. Of 99 adiabatic ionisation energies and affinities, 88 agree within 0.02 eV (about 0.2% of an ionisation energy, or 1% of an affinity), and 9 differ by over 0.1 eV. In 8 of those Psi4's total energies are the higher, as they would be if it stopped in a higher state. The median difference is 0.3 meV. ", "doubts": ["Some of these results are doubtful; see the notes after them."], "ionisation": {"vertical_ionisation_energy": {"eV": {"ωB97M-V": 10.92, "PBE0-D3(BJ)": 10.46, "r²SCAN-D4": 10.01, "B2GP-PLYP-D3(BJ)": 10.7, "CCSD(T)": 10.7}, "agreement": "They agree on its sign, and span 0.91 eV (8% of ωB97M-V's).", "of_which_eV": {"spin–orbit": 0.0}}, "adiabatic_ionisation_energy": {"eV": {"ωB97M-V": 10.82, "PBE0-D3(BJ)": 10.39, "r²SCAN-D4": 9.96, "B2GP-PLYP-D3(BJ)": 10.62, "CCSD(T)": 10.61}, "agreement": "They agree on its sign, and span 0.86 eV (8% of ωB97M-V's).", "of_which_eV": {"zero-point": 0.0, "spin–orbit": 0.01}}, "the_ion's_relaxation_from_the_neutral's_structure_in_ωB97M-V_eV": -0.1, "the_orbital_that_is_emptied_in_ωB97M-V": {"percent_on": {"Co 3d": 71, "Co 4s": 20, "Cl 3p": 9}, "rms_radius_Å": 1.1, "without_that_electron_it_is_a": "quintet"}}, "attachment": {"vertical_electron_affinity": {"eV": {"ωB97M-V": 2.46, "PBE0-D3(BJ)": 2.38, "r²SCAN-D4": 2.51, "B2GP-PLYP-D3(BJ)": 2.67, "CCSD(T)": 2.46}, "agreement": "They agree on its sign, and span 0.29 eV (12% of ωB97M-V's).", "of_which_eV": {"spin–orbit": 0.0}}, "adiabatic_electron_affinity": {"eV": {"ωB97M-V": 2.53, "PBE0-D3(BJ)": 2.42, "r²SCAN-D4": 2.52, "B2GP-PLYP-D3(BJ)": 2.69, "CCSD(T)": 2.48}, "agreement": "They agree on its sign, and span 0.27 eV (11% of ωB97M-V's).", "of_which_eV": {"zero-point": 0.01, "spin–orbit": 0.0}}, "anion's_vertical_detachment_energy": {"eV": {"ωB97M-V": 2.77, "PBE0-D3(BJ)": 2.62, "r²SCAN-D4": 2.7, "B2GP-PLYP-D3(BJ)": 2.89, "CCSD(T)": 2.73}, "agreement": "They agree on its sign, and span 0.27 eV (10% of ωB97M-V's).", "of_which_eV": {"spin–orbit": 0.0}}, "the_ion's_relaxation_from_the_neutral's_structure_in_ωB97M-V_eV": -0.06, "the_extra_electron's_orbital_in_the_relaxed_anion_in_ωB97M-V": {"percent_on": {"Co 3d": 68, "Co 4s": 30}, "rms_radius_Å": 1.2, "without_that_electron_it_is_a": "quartet"}}, "breaking": {"a_threshold_is": "The least energy that an electron has to bring, for two parts at rest in their lowest forms. An ion can appear later than that, since no barrier or rate of breaking is calculated, and attachment happens only at the molecule's resonances, which aren't calculated either. A negative threshold means that the step gives out energy. To break a bond into neutrals or an ion pair, an electron usually has to excite the molecule first, which can take several eV more than the energy given. Only the breaks that are listed were calculated, and another, such as one within a ligand or the loss of H2 or HX, may need less.", "breaks": [{"parts": [{"species": "CoCl", "name": "cobalt monochloride", "spins": {"CoCl": "triplet", "CoCl⁺": "quartet", "CoCl⁻": "quartet"}, "in_ωB97M-V_eV": {"adiabatic ionisation energy": 8.75, "adiabatic electron affinity": 1.36}}, {"species": "Cl", "name": "chlorine atom", "spins": {"Cl": "doublet", "Cl⁺": "triplet", "Cl⁻": "singlet"}, "in_ωB97M-V_eV": {"adiabatic ionisation energy": 12.99, "adiabatic electron affinity": 3.59}}], "thresholds": [{"bond dissociation energy at 0 K": "CoCl2 → CoCl + Cl", "eV": {"ωB97M-V": 4.16, "PBE0-D3(BJ)": 4.25, "r²SCAN-D4": 4.34, "B2GP-PLYP-D3(BJ)": 4.59, "CCSD(T)": 4.43}, "agreement": "They agree on its sign, and span 0.43 eV (10% of ωB97M-V's).", "of_which_eV": {"zero-point": -0.04, "spin–orbit": -0.13}}, {"dissociative ionisation": "e⁻ + CoCl2 → CoCl⁺ + Cl + 2 e⁻", "eV": {"ωB97M-V": 12.91, "PBE0-D3(BJ)": 12.84, "r²SCAN-D4": 13.04, "B2GP-PLYP-D3(BJ)": 12.85, "CCSD(T)": 12.97}, "agreement": "They agree on its sign, and span 0.20 eV (2% of ωB97M-V's).", "of_which_eV": {"zero-point": -0.03, "spin–orbit": -0.04}, "dissociation_energy_of_CoCl2⁺_into_these_in_ωB97M-V_eV": 2.08}, {"dissociative ionisation": "e⁻ + CoCl2 → CoCl + Cl⁺ + 2 e⁻", "eV": {"ωB97M-V": 17.15, "PBE0-D3(BJ)": 17.22, "r²SCAN-D4": 17.37, "B2GP-PLYP-D3(BJ)": 17.48, "CCSD(T)": 17.33}, "agreement": "They agree on its sign, and span 0.33 eV (2% of ωB97M-V's).", "of_which_eV": {"zero-point": -0.04, "spin–orbit": -0.1}, "dissociation_energy_of_CoCl2⁺_into_these_in_ωB97M-V_eV": 6.32}, {"dissociative attachment": "e⁻ + CoCl2 → CoCl⁻ + Cl", "eV": {"ωB97M-V": 2.8, "PBE0-D3(BJ)": 2.79, "r²SCAN-D4": 2.77, "B2GP-PLYP-D3(BJ)": 2.89, "CCSD(T)": 2.85}, "agreement": "They agree on its sign, and span 0.12 eV (4% of ωB97M-V's).", "of_which_eV": {"zero-point": -0.05, "spin–orbit": -0.04}, "dissociation_energy_of_CoCl2⁻_into_these_in_ωB97M-V_eV": 5.33}, {"dissociative attachment": "e⁻ + CoCl2 → CoCl + Cl⁻", "eV": {"ωB97M-V": 0.57, "PBE0-D3(BJ)": 0.73, "r²SCAN-D4": 0.77, "B2GP-PLYP-D3(BJ)": 1.09, "CCSD(T)": 0.9}, "agreement": "They agree on its sign, and span 0.52 eV (91% of ωB97M-V's).", "of_which_eV": {"zero-point": -0.04, "spin–orbit": -0.09}, "dissociation_energy_of_CoCl2⁻_into_these_in_ωB97M-V_eV": 3.11}, {"ion pair": "e⁻ + CoCl2 → CoCl⁺ + Cl⁻ + e⁻", "eV": {"ωB97M-V": 9.32, "PBE0-D3(BJ)": 9.32, "r²SCAN-D4": 9.47, "B2GP-PLYP-D3(BJ)": 9.34, "CCSD(T)": 9.45}, "agreement": "They agree on its sign, and span 0.15 eV (2% of ωB97M-V's).", "of_which_eV": {"zero-point": -0.03, "spin–orbit": 0.0}}]}], "notes": ["In ωB97M-V the lowest dissociative ionisation here is e⁻ + CoCl2 → CoCl⁺ + Cl + 2 e⁻, at 12.91 eV. It's the lowest in the other methods too.", "In ωB97M-V the lowest dissociative attachment here is e⁻ + CoCl2 → CoCl + Cl⁻, at 0.57 eV. It's the lowest in the other methods too."]}, "structures": [{"species": "CoCl2", "spin": "quartet", "⟨S²⟩_in_ωB97M-V": 3.76, "in_ωB97X-D3(BJ)": {"parts": [{"part": "Co", "count": 1, "Hirshfeld_charge_e": 0.44, "Hirshfeld_spin": 2.68}, {"part": "Cl", "count": 2, "distances_Å": {"Co–Cl": 2.091}, "Hirshfeld_charge_e": -0.22, "Hirshfeld_spin": 0.16}], "angles_degrees": {"Cl–Co–Cl": [180]}, "zero_point_energy_eV": 0.063, "harmonic_wavenumbers_cm⁻¹": "76 79 356 512", "atoms_Å": "Co 0.000 0.000 0.000; Cl 1.925 -0.270 0.769; Cl -1.925 0.270 -0.769"}}, {"species": "CoCl2⁺", "spin": "quintet", "⟨S²⟩_in_ωB97M-V": 6.02, "spins_relaxed": ["singlet", "triplet", "quintet", "septet"], "electronic_energies_of_other_low_spins_over_this_one_eV": {"triplet": {"ωB97M-V": 0.52, "PBE0-D3(BJ)": 0.76, "r²SCAN-D4": 1.17, "B2GP-PLYP-D3(BJ)": 0.76, "note": "This is a mixture of spins (⟨S²⟩ is 2.78 in ωB97M-V), so the pure triplet's gap may differ much."}}, "starts_relaxed": {"by the learned potential": 52, "by DFT": 15}, "in_ωB97X-D3(BJ)": {"parts": [{"part": "Co", "count": 1, "Hirshfeld_charge_e": 0.78, "Hirshfeld_spin": 3.0}, {"part": "Cl", "count": 2, "distances_Å": {"Co–Cl": 2.026}, "Hirshfeld_charge_e": 0.11, "Hirshfeld_spin": 0.5}], "angles_degrees": {"Cl–Co–Cl": [180]}, "zero_point_energy_eV": 0.066, "harmonic_wavenumbers_cm⁻¹": "24 28 419 598", "atoms_Å": "Co 0.000 0.000 0.000; Cl 1.862 -0.273 0.751; Cl -1.865 0.279 -0.740"}}, {"species": "CoCl2⁻", "spin": "triplet", "⟨S²⟩_in_ωB97M-V": 2.03, "spins_relaxed": ["singlet", "triplet", "quintet"], "starts_relaxed": {"by the learned potential": 24, "by DFT": 12}, "in_ωB97X-D3(BJ)": {"parts": [{"part": "Co", "count": 1, "Hirshfeld_charge_e": -0.1, "Hirshfeld_spin": 1.92}, {"part": "Cl", "count": 2, "distances_Å": {"Co–Cl": 2.179}, "Hirshfeld_charge_e": -0.45, "Hirshfeld_spin": 0.04}], "angles_degrees": {"Cl–Co–Cl": [180]}, "zero_point_energy_eV": 0.055, "harmonic_wavenumbers_cm⁻¹": "101 103 283 395", "atoms_Å": "Co 0.000 0.000 0.000; Cl 1.855 0.883 -0.726; Cl -1.855 -0.884 0.727"}}], "notes_on_the_results": {"doubts": ["In the reference determinant of B2GP-PLYP-D3(BJ), CoCl2⁻ is a mixture of spins (⟨S²⟩ is 2.17, against 2.00 for a pure triplet), which makes B2GP-PLYP-D3(BJ) less sure.", "In the reference determinant of CCSD(T), CoCl is a mixture of spins (⟨S²⟩ is 2.62, against 2.00 for a pure triplet), which makes CCSD(T) and B2GP-PLYP-D3(BJ) less sure.", "In B2GP-PLYP-D3(BJ), CoCl slid away from the electronic state that it started in.", "In r²SCAN-D4, CoCl2 at the anion's structure slid away from the electronic state that it started in."]}, "run_times": ["ωB97X-D3(BJ) relaxations of a neutral species, with its vibrations, and its single points in four functionals and with spin–orbit coupling, and its ions at that structure, its Hartree–Fock orbitals and its dipole in small fields, in PySCF, 3 runs (1 to 3 atoms): 20 to 399 s each on 4 vCPUs (AMD EPYC).", "CCSD(T) in a quadruple-zeta basis, in PySCF, 9 runs (2 to 3 atoms): 83 to 584 s each on 8 vCPUs (AMD EPYC, Intel Xeon).", "search over the ions' shapes, conformers and spins, with the learned potential OrbMol-v2 (3 atoms): 22 s on 4 vCPUs (AMD EPYC).", "ωB97X-D3(BJ) relaxations of a cation, with its vibrations, and its single points in four functionals and with spin–orbit coupling, in PySCF, 3 runs (1 to 3 atoms): 14 to 375 s each on 4 vCPUs (AMD EPYC).", "ωB97X-D3(BJ) relaxations of an anion, with its vibrations, and its single points in four functionals and with spin–orbit coupling, in PySCF, 3 runs (1 to 3 atoms): 13 to 379 s each on 4 vCPUs (AMD EPYC).", "CCSD(T) in a quadruple-zeta basis, in PySCF, 3 runs (1 atoms): 6 to 10 s each on 4 vCPUs (AMD EPYC)."]}